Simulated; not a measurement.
{"material": "amorphous SiO₂/largely crystalline HfO₂ with an oxide layer of 75% Li and 25% V", "family": "dipole layers between amorphous silica and largely crystalline hafnia", "design": {"dopant": "V", "codopant": "Li", "share": 75}, "added_cations_1e14_per_cm2": {"Li": 5.44, "V": 1.81}, "method": "Learned potentials made this structure. NEP89 quenched the two films, and PET-MAD relaxed them, and then, with every mass set to 25 u, melted the middle of the stack at 5000 K, held it at 3200 K for 4.5 ps, cooled it to 1400 K in 9 ps and then to 100 K, and relaxed it. r²SCAN at 500 eV (PAW, Γ point, dipole correction) then relaxed it for up to 12 steps, towards 0.12 eV/Å. Atoms tagged 0 stayed where the potentials put them, and those tagged 2 moved as one body. The undoped stacks' and crystalline oxides' values were calculated beforehand in the DFT code, with the same PAW files. A threshold shift is the vacuum step of a blank, which is the same stack with a layer of HfO₂, less this stack's.", "check_against_measurements": "This method missed its check: for six elements, differences between mean shifts were 0.32 V off, where 0.25 was allowed and predicting no change gives 0.44. That supports a large change's direction, and not its size. The other quantities are unchecked. No measured shift was compared for Li. No measured shift was compared for V.", "limits": "There is no silicon channel, gate metal or fixed charge, and the layer was put at the interface by hand. The potentials have no explicit long-range electrostatics. PET-MAD's energies favour large dipoles more than r²SCAN's do, so it probably exaggerates differences between layers. The slab's free faces can set its gap. The melt's height is fixed by an assumed volume for each oxide, which the added thickness mostly repeats.", "note": "This is one small glass. Its step scatters from glass to glass by 0.6 to 1.2 V, depending on the layer, so only the mean of many is a prediction. A state's shares are as the DFT code divides it among the atoms, and another division would give other shares.", "zero_of_the_shifts": "The blank only adds HfO₂ to HfO₂, which should shift nothing, yet its vacuum step lies 0.26 ± 0.05 V from that of the stack with no layer, for an unknown cause. So the zero of these shifts is unsure by about that much, and those from the blank were mostly more negative than the measured ones.", "threshold_shift_of_all_cells_V": {"mean": -0.813, "standard_error": 0.087, "cells": 126, "mean_from_the_stack_with_no_layer": -0.547}, "r2SCAN": {"vacuum_step_hafnia_less_silica_eV": -0.065, "slab_gap_eV": 2.64, "highest_filled_state_shares": {"O": 0.95, "Si": 0.0, "Hf": 0.05, "Li": 0.0, "V": 0.0}, "lowest_empty_state_shares": {"O": 0.27, "Si": 0.01, "Hf": 0.0, "Li": 0.01, "V": 0.71}, "threshold_shift_V": -1.776, "largest_force_left_eV_per_angstrom": 0.082, "dopants": {"Li": {"effective_coordination_number": 3.18, "oxygen_bond_angstrom": 1.963, "share_of_its_oxygens_on_Si": 0.56, "share_of_its_oxygens_on_Hf": 0.39}, "V": {"effective_coordination_number": 3.49, "oxygen_bond_angstrom": 1.691, "share_of_its_oxygens_on_Si": 0.5, "share_of_its_oxygens_on_Hf": 0.12}}, "Si_O_Si_bridges": 42, "oxygens_on_one_Si": 12, "O_O_bonds": 0}, "structure_from_the_learned_potentials": {"cell_angstrom": [10.5, 10.5, 28.0], "elements": "O Si O Si O O Si Si O Si O Si O O O O Si O O O O Si Si O O O Si O O O O O Si O O O O Si O O O O Si O O Si Si Si O O O Si O O Si O O O O O O Si Si O O O O O Si Si Si Si O Hf O O Hf O O O Hf Hf O O O Hf O Hf O Hf O O Hf O O O O Hf O O O O O Hf Hf O O Hf Hf O O Hf Hf O Hf O O Hf O O O O O O O O Hf O Hf O Hf O O O O O O Hf O O O Hf Hf Hf Li O O O Li O O O V Li Li Li Li O V O", "tags": "0011100001111100010101111001100101010111011010111111001101100000000000111122222221121211112122221211111121212222222221211112222111221212111121111111111111111111", "positions_angstrom": [[10.264, 2.8, 5.308], [2.263, 7.018, 6.852], [5.795, 5.482, 12.219], [4.726, 1.781, 15.394], [2.835, 8.364, 10.682], [3.798, 2.827, 8.097], [10.419, 5.594, 7.347], [8.931, 3.667, 5.816], [3.517, 6.931, 5.849], [3.962, 8.943, 11.699], [4.112, 1.133, 9.928], [3.811, 2.72, 9.703], [4.958, 3.596, 10.442], [5.17, 9.553, 10.764], [2.628, 7.058, 8.432], [5.298, 7.05, 7.673], [6.586, 6.3, 8.265], [0.626, 1.441, 12.933], [7.691, 7.498, 8.33], [8.995, 6.315, 10.485], [1.378, 5.684, 6.669], [10.095, 0.412, 12.178], [2.91, 10.264, 14.304], [8.848, 2.861, 9.792], [0.527, 0.167, 10.817], [4.754, 1.205, 6.155], [3.985, 2.627, 6.492], [6.706, 1.156, 10.054], [2.224, 10.427, 17.373], [5.816, 10.239, 8.126], [1.142, 0.468, 5.938], [3.107, 9.971, 12.662], [9.658, 3.0, 8.378], [0.858, 2.593, 15.558], [2.437, 2.69, 5.944], [1.346, 10.465, 14.776], [10.167, 6.987, 8.124], [5.294, 5.163, 10.73], [4.368, 3.33, 15.73], [3.554, 1.246, 14.407], [7.506, 3.908, 5.03], [9.615, 8.722, 9.86], [5.448, 0.214, 9.673], [3.308, 9.922, 7.248], [8.719, 1.106, 11.679], [5.055, 7.336, 6.085], [10.379, 10.054, 9.44], [9.055, 7.315, 9.278], [6.43, 5.628, 9.707], [6.151, 1.584, 14.693], [9.127, 0.538, 9.045], [5.788, 6.843, 13.183], [1.452, 8.335, 6.344], [1.031, 9.946, 8.344], [2.705, 6.902, 10.015], [2.382, 3.022, 10.432], [5.306, 8.948, 5.862], [3.968, 5.975, 10.35], [4.604, 7.792, 12.578], [5.923, 6.235, 5.22], [10.247, 4.506, 8.53], [1.723, 9.815, 6.922], [6.281, 4.722, 5.791], [6.855, 5.044, 7.28], [4.933, 3.802, 5.863], [8.547, 2.899, 7.199], [9.44, 5.187, 6.126], [0.447, 2.175, 7.792], [0.943, 2.064, 6.223], [4.836, 10.209, 6.82], [0.456, 1.353, 14.611], [8.276, 1.366, 10.163], [2.691, 4.567, 12.782], [0.688, 9.159, 17.809], [0.674, 6.396, 22.907], [0.668, 8.838, 22.968], [9.423, 2.45, 22.545], [2.419, 6.445, 20.948], [4.169, 6.395, 22.905], [2.42, 1.198, 20.964], [2.419, 7.691, 22.537], [4.425, 4.06, 17.65], [5.454, 6.361, 14.631], [9.42, 9.17, 21.155], [9.293, 8.492, 18.683], [5.922, 2.45, 22.546], [3.074, 7.958, 18.17], [5.891, 1.194, 18.618], [7.67, 0.25, 19.352], [2.313, 6.212, 18.782], [5.917, 6.449, 20.947], [4.077, 5.309, 19.295], [0.672, 5.032, 21.43], [2.42, 3.916, 21.148], [7.671, 8.838, 22.97], [0.671, 3.594, 22.964], [8.379, 8.768, 15.301], [9.42, 7.694, 22.538], [6.307, 3.035, 17.96], [7.921, 6.889, 17.294], [9.0, 2.632, 17.522], [2.387, 4.686, 17.344], [5.912, 8.642, 17.388], [9.439, 6.46, 18.728], [4.17, 10.284, 21.446], [0.606, 5.188, 19.336], [9.423, 6.446, 20.951], [0.544, 3.725, 17.202], [7.672, 10.286, 21.448], [5.922, 3.92, 21.151], [7.672, 1.152, 22.923], [2.421, 2.447, 22.546], [0.67, 10.284, 21.447], [9.424, 3.916, 21.146], [7.674, 5.032, 21.427], [0.674, 1.15, 22.923], [4.169, 8.836, 22.966], [9.459, 1.145, 18.753], [4.172, 1.15, 22.922], [9.688, 6.976, 13.66], [7.887, 5.163, 19.3], [9.746, 10.392, 17.173], [7.664, 3.802, 15.507], [5.922, 9.174, 21.158], [7.674, 3.595, 22.961], [5.921, 1.202, 20.964], [5.92, 7.692, 22.537], [0.683, 10.394, 19.392], [7.853, 1.878, 15.689], [9.658, 5.092, 17.124], [4.17, 5.032, 21.429], [2.42, 9.17, 21.155], [5.737, 5.479, 17.284], [9.421, 1.196, 20.965], [0.83, 2.336, 18.629], [7.669, 6.397, 22.901], [4.25, 10.421, 19.204], [2.502, 1.203, 18.907], [0.72, 7.183, 17.771], [7.177, 0.533, 17.047], [4.17, 3.593, 22.962], [7.591, 4.646, 17.283], [4.075, 9.353, 17.202], [7.902, 9.002, 17.268], [6.092, 6.946, 16.234], [7.169, 7.732, 13.006], [4.662, 0.912, 16.81], [0.177, 4.212, 11.92], [9.15, 4.545, 10.714], [1.472, 6.092, 10.694], [9.684, 9.511, 12.837], [3.982, 2.496, 18.87], [8.713, 8.255, 13.702], [5.783, 6.434, 19.029], [2.154, 1.133, 11.542], [4.424, 4.757, 14.39], [10.276, 6.421, 11.838], [9.362, 1.133, 14.665], [1.736, 4.44, 11.481], [3.612, 9.178, 15.243]]}, "structure_after_r2SCAN": {"cell_angstrom": [10.5, 10.5, 28.0], "elements": "O Si O Si O O Si Si O Si O Si O O O O Si O O O O Si Si O O O Si O O O O O Si O O O O Si O O O O Si O O Si Si Si O O O Si O O Si O O O O O O Si Si O O O O O Si Si Si Si O Hf O O Hf O O O Hf Hf O O O Hf O Hf O Hf O O Hf O O O O Hf O O O O O Hf Hf O O Hf Hf O O Hf Hf O Hf O O Hf O O O O O O O O Hf O Hf O Hf O O O O O O Hf O O O Hf Hf Hf Li O O O Li O O O V Li Li Li Li O V O", "tags": "0011100001111100010101111001100101010111011010111111001101100000000000111122222221121211112122221211111121212222222221211112222111221212111121111111111111111111", "positions_angstrom": [[10.264, 2.8, 5.308], [2.263, 7.018, 6.852], [5.896, 5.31, 12.203], [5.212, 1.525, 15.352], [3.029, 8.228, 10.69], [3.798, 2.827, 8.097], [10.419, 5.594, 7.347], [8.931, 3.667, 5.816], [3.517, 6.931, 5.849], [4.193, 8.789, 11.666], [4.202, 1.06, 9.926], [3.879, 2.644, 9.697], [5.082, 3.481, 10.395], [5.346, 9.437, 10.706], [2.628, 7.058, 8.432], [5.298, 7.05, 7.673], [6.586, 6.3, 8.265], [0.956, 1.298, 12.908], [7.691, 7.498, 8.33], [8.994, 6.266, 10.463], [1.378, 5.684, 6.669], [10.273, 0.366, 12.233], [3.322, 10.074, 14.282], [8.851, 2.855, 9.795], [0.633, 0.082, 10.824], [4.754, 1.205, 6.155], [3.985, 2.627, 6.492], [6.817, 1.072, 10.137], [2.741, 10.182, 17.301], [5.816, 10.239, 8.126], [1.142, 0.468, 5.938], [3.394, 9.826, 12.633], [9.658, 3.0, 8.378], [1.321, 2.382, 15.526], [2.437, 2.69, 5.944], [1.763, 10.278, 14.736], [10.167, 6.987, 8.124], [5.337, 5.05, 10.718], [4.874, 3.076, 15.691], [4.017, 1.027, 14.375], [7.506, 3.908, 5.03], [9.631, 8.69, 9.872], [5.555, 0.166, 9.691], [3.308, 9.922, 7.248], [8.923, 1.145, 11.742], [5.055, 7.336, 6.085], [10.419, 10.012, 9.476], [9.056, 7.296, 9.28], [6.418, 5.648, 9.707], [6.634, 1.326, 14.648], [9.197, 0.528, 9.102], [6.028, 6.691, 13.152], [1.452, 8.335, 6.344], [1.031, 9.946, 8.344], [2.762, 6.802, 10.004], [2.468, 2.94, 10.434], [5.306, 8.948, 5.862], [3.943, 5.755, 10.33], [4.864, 7.636, 12.513], [5.923, 6.235, 5.22], [10.247, 4.506, 8.53], [1.723, 9.815, 6.922], [6.281, 4.722, 5.791], [6.855, 5.044, 7.28], [4.933, 3.802, 5.863], [8.547, 2.899, 7.199], [9.44, 5.187, 6.126], [0.447, 2.175, 7.792], [0.943, 2.064, 6.223], [4.836, 10.209, 6.82], [0.881, 1.16, 14.588], [8.38, 1.348, 10.245], [2.695, 4.509, 12.76], [1.249, 8.845, 17.746], [1.233, 6.096, 22.849], [1.228, 8.538, 22.911], [9.982, 2.15, 22.488], [2.978, 6.145, 20.89], [4.728, 6.095, 22.847], [2.98, 0.897, 20.906], [2.979, 7.391, 22.479], [4.956, 3.776, 17.62], [5.765, 6.224, 14.62], [9.979, 8.87, 21.097], [9.857, 8.202, 18.644], [6.482, 2.15, 22.488], [3.481, 7.749, 18.086], [6.43, 0.903, 18.575], [8.233, -0.092, 19.27], [2.85, 5.939, 18.727], [6.476, 6.149, 20.89], [4.624, 5.049, 19.228], [1.232, 4.732, 21.372], [2.98, 3.615, 21.091], [8.23, 8.538, 22.912], [1.23, 3.294, 22.907], [8.698, 8.53, 15.264], [9.979, 7.393, 22.481], [6.853, 2.728, 17.861], [8.435, 6.635, 17.269], [9.539, 2.323, 17.475], [2.925, 4.414, 17.296], [6.399, 8.361, 17.39], [9.971, 6.183, 18.692], [4.73, 9.984, 21.388], [1.158, 4.877, 19.263], [9.982, 6.145, 20.894], [1.061, 3.475, 17.209], [8.231, 9.986, 21.391], [6.481, 3.62, 21.093], [8.231, 0.852, 22.865], [2.98, 2.147, 22.489], [1.23, 9.984, 21.389], [9.984, 3.616, 21.089], [8.233, 4.732, 21.37], [1.233, 0.85, 22.865], [4.728, 8.536, 22.909], [10.032, 0.838, 18.702], [4.731, 0.85, 22.864], [10.005, 6.871, 13.559], [8.413, 4.871, 19.245], [10.281, 10.083, 17.12], [8.179, 3.556, 15.446], [6.481, 8.874, 21.101], [8.233, 3.294, 22.903], [6.48, 0.901, 20.906], [6.479, 7.392, 22.479], [1.25, 10.081, 19.329], [8.308, 1.636, 15.691], [10.168, 4.818, 17.087], [4.73, 4.731, 21.372], [2.979, 8.87, 21.098], [6.258, 5.194, 17.203], [9.981, 0.896, 20.908], [1.37, 2.039, 18.586], [8.228, 6.097, 22.843], [4.785, 10.129, 19.127], [3.05, 0.92, 18.855], [1.231, 6.86, 17.72], [7.66, 0.234, 16.999], [4.729, 3.293, 22.905], [8.114, 4.379, 17.228], [4.574, 9.091, 17.127], [8.401, 8.738, 17.3], [6.59, 6.703, 16.209], [7.432, 7.526, 12.944], [5.158, 0.644, 16.756], [0.221, 4.12, 11.869], [9.085, 4.497, 10.826], [1.495, 6.042, 10.661], [9.814, 9.428, 12.788], [4.541, 2.207, 18.836], [8.962, 8.095, 13.649], [6.39, 6.114, 18.981], [2.343, 0.927, 11.492], [4.941, 4.536, 14.461], [10.384, 6.373, 11.725], [9.79, 0.9, 14.624], [1.783, 4.366, 11.448], [4.051, 8.96, 15.167]]}, "run_times": ["melt and quench of 2 cells with the learned potential PET-MAD, 64 runs (160 atoms): 2,052 to 5,844 s each on 4 vCPUs (AMD EPYC, Intel Xeon).", "r²SCAN relaxation, 127 runs (160 atoms): 99 to 671 s each on 16 vCPUs (AMD EPYC, Intel Xeon).", "HSE06 single point, 4 runs (160 atoms): 463 to 882 s each on 16 vCPUs (AMD EPYC, Intel Xeon)."]}